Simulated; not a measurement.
{"formula": "Ag8Zn3In2", "space_group": "P2/m", "property": "plasma frequency and Fermi velocity", "method": {"name": "r²SCAN", "program": "The DFT code and BoltzTraP2 26.3.1", "known_error": "In our tests on 28 metals, its plasma frequencies missed the measured ones by 13% in the median and were mostly too high, most of all in the magnets Fe and FeSn, at 1.7 and 2.6 times the measured."}, "notes": ["BoltzTraP2 interpolated the bands from 1820 irreducible k-points. The sums over the Fermi surface are at 300 K, without spin–orbit coupling. The plasma frequency is Drude's, unscreened. All electrons are taken to have one mean free path λ, which isn't calculated. Correlations that make electrons heavier are left out."], "values": {"plasma_frequency_eV": 6.17, "rms_fermi_velocity_1e5_m_per_s": 9.64, "resistivity_times_mean_free_path_1e-16_ohm_m2": 13.8, "lowest_plasma_frequency_eV": 6.07, "highest_plasma_frequency_eV": 6.35, "resistivity_times_mean_free_path_along_best_axis_1e-16_ohm_m2": 12.7, "resistivity_times_mean_free_path_along_worst_axis_1e-16_ohm_m2": 14.8}, "structure": {"cell": {"a": 9.477, "b": 2.926, "c": 9.585, "beta": 118.91}, "sites": [["Ag", "2m", 0.2082, 0, 0.3113], ["Ag", "2m", 0.3425, 0, 0.8631], ["Ag", "2n", 0.1653, 0.5, 0.5527], ["Ag", "2n", 0.2834, 0.5, 0.0879], ["Zn", "1a", 0, 0, 0], ["Zn", "2n", 0.0634, 0.5, 0.7739], ["In", "2m", 0.4665, 0, 0.6428]], "relaxed_in": "r²SCAN", "starting_structure": "a calculated one from the Alexandria database"}, "ground_state": {"method": "r²SCAN", "program": "dft", "energy_above_hull_meV_per_atom": 74, "magnetic_order": "none"}, "notes_on_the_results": {"notes": ["The plasma frequency is 6.35 eV at 2° from a, 6.08 along b and 6.07 at 2° from the normal to the ab plane, with a root mean square of 6.17. On their own k-mesh, these sums have 0.28 states per eV and atom at the Fermi level.", "The resistivity times λ is 12.7 × 10⁻¹⁶ Ω m² along b, 14.0 at 7° from [10−1] and 14.8 at 6° from [101], with a harmonic mean of 13.8."]}, "run_times": {"this_property": ["r²SCAN single point with band energies, 9 runs (13 atoms, 210 k-points): from 16 s (bands at 258 k-points) to 60 s (bands at 320 k-points) on 16 vCPUs, summing to 5.6 min.", "BoltzTraP2, band interpolation and Boltzmann transport, 4 runs (13 atoms): from 13 s (7 bands, 258 irreducible k-points) to 21 s (7 bands, 1,820 irreducible k-points) on 4 vCPUs (AMD EPYC), summing to 61 s.", "Together these used 93 vCPU-minutes."]}}